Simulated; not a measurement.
{"formula": "TaNiRuPt", "space_group": "Pmmm", "property": "orbital make-up of the electronic states", "method": {"name": "r²SCAN, with Löwdin's projections of the states", "program": "our DFT code", "known_error": "In our tests on 61 crystals, our DFT code and VASP agreed within 0.05 eV on a centre and 1 point on a share nine times in ten, but another choice of orbitals often changes a share by 10 to 60% of itself, and typically moves a centre by 0.1 eV, or by 0.3 for an early metal's d and 0.7 for a metal's p."}, "notes": ["Our DFT code projects the states on free atoms' orbitals, made orthogonal by Löwdin's method, and our own script averages over energy, so counts and shares are approximate.", "A shell's centre is the mean energy of the middle 80% of its filled states, over all its element's atoms, and its marks are the means around their 10% and 90% points. Its count includes its share of the bonds, so a formally empty shell has one too.", "Energies are from the Fermi level, and states are counted down to −12 eV, or −17 for Ta 5d. A shell may have gaps between its marks, so its centre is a mean and needn't be a level. Weight in a distant band can pull a mark far out, and the centre too.", "Densities of states are of both spins, and are converged to about 5%, except beside narrow peaks and in dips. Those at the Fermi level are averaged over about 0.1 eV, so beside a steep edge they take in its tail.", "The rest of the states lies in shells that aren't named, such as most elements' outer s, or in no orbital, as between the atoms. Most metals' empty p shells aren't projected on, so their neighbours' counts and shares take in part of that weight.", "These states are calculated without spin–orbit coupling, which would split Pt 5d and Ta 5d."], "caution": "The crystal's structure or ground state is in some doubt; see the notes after the results.", "values": {"filled_shells": {"Ta 5d": {"electrons_per_atom": 3.8, "centre_eV": -3.61, "lower_mark_eV": -6.2, "upper_mark_eV": -1.2}, "Ni 3d": {"electrons_per_atom": 8.8, "centre_eV": -2.17, "lower_mark_eV": -4.2, "upper_mark_eV": -0.9}, "Ru 4d": {"electrons_per_atom": 7.4, "centre_eV": -2.77, "lower_mark_eV": -5.6, "upper_mark_eV": -0.7}, "Pt 5d": {"electrons_per_atom": 8.8, "centre_eV": -4.39, "lower_mark_eV": -6.0, "upper_mark_eV": -1.7}}, "states_at_the_fermi_level_per_eV_per_atom": 0.37, "mean_states_per_eV_per_atom_in_ranges_from_the_fermi_level": {"−1.5 to 0 eV": 0.97, "−0.3 to 0 eV": 0.45, "0 to 0.3 eV": 0.45, "0 to 1.5 eV": 0.58}, "shares_at_the_fermi_level_percent": {"Ru 4d": 35, "Ni 3d": 33, "Pt 5d": 15, "Ta 5d": 9, "the rest": 8}, "states_at_the_fermi_level_per_eV_per_atom_of_its_element": {"Ta 5d": 0.13, "Ni 3d": 0.49, "Ru 4d": 0.51, "Pt 5d": 0.22}}, "structure": {"cell": {"a": 3.709, "b": 3.775, "c": 4.02}, "sites": [["Ta", "1a", 0, 0, 0], ["Ni", "1g", 0, 0.5, 0.5], ["Ru", "1f", 0.5, 0.5, 0], ["Pt", "1d", 0.5, 0, 0.5]], "relaxed_in": "r²SCAN", "starting_structure": "a calculated one from the Alexandria database"}, "ground_state": {"method": "r²SCAN", "program": "our DFT code", "energy_above_hull_meV_per_atom": 12, "magnetic_order": "ferromagnetic"}, "notes_on_the_results": {"notes": ["Within 1.5 eV of the Fermi level the density of states, per eV and atom and averaged over about 0.1 eV, is highest (1.86) at the lower end of that range. Within 1.5 eV of the Fermi level it is lowest (0.22) at +0.55 eV.", "The remaining notes are on the crystal's structure and ground state.", "DFT often gives a metal weak moments that the real one lacks, so this one's may not be real."]}, "run_times": {"this_property": ["Our DFT code, r²SCAN single point with density of states (4 atoms, 900 k-points, 4,896-point k-mesh for the density of states, spin-polarised): 29 s on 16 vCPUs (AMD EPYC)."]}}